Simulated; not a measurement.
{"formula": "LaMn2P2", "space_group": "I4/mmm", "property": "magnetic ground state among collinear orders", "method": {"name": "r²SCAN", "program": "dft", "known_error": "On metals of V to Ni other than oxides and halides in our tests, it told rightly whether a magnet has a net moment or is an antiferromagnet in 82 of 96, made strong magnets' net moments 14% too large on average, and gave moments to 13 of 22 that have no magnetic order. Its competing phases and elements may have used one too. Put on one zero, their energies agreed within 0.13 meV per atom in nine of ten, but about one magnetic run in fifty ended in another state."}, "notes": ["The moments are spins alone, and a site's is that within a sphere whose radius is about 0.4 of its atom's shortest bond.", "Plain r²SCAN's moments in the antiferromagnetic metals that we tested were about right where the measured ones are large, but 1 to 2 μB too high where those are about 2 μB or less. Plain r²SCAN also gives moments, small or large, to many metals that have no magnetic order.", "r²SCAN's large moments on Mn made several metals' volumes over 5% too large in our tests."], "caution": "Some of these results are doubtful; see the notes after them.", "structure": {"cell": {"a": 3.888, "c": 12.269}, "sites": [["La", "2a", 0, 0, 0], ["Mn", "4d", 0, 0.5, 0.25], ["P", "4e", 0, 0, 0.366]], "relaxed_in": "r²SCAN", "starting_structure": "a calculated one, made by putting other elements into a structure from the Materials Project or the Crystallography Open Database and relaxing it with the learned potential PET-OMat"}, "values": {"magnetic_order": "antiferromagnetic", "kind_of_order_is_decided_in_this_method": true, "net_moment_μB_per_formula_unit": 0.0, "site_moments_μB": {"Mn": [3.48, -3.48]}, "list_of_orders": [{"order": "the ground state's order (spins opposed in all of the Mn–Mn pairs at 2.75 Å and 4/5 at 6.14 Å)", "energy_meV_per_magnetic_atom": -279}, {"order": "spins opposed in all of the Mn–Mn pairs at 2.75 Å and all at 6.14 Å", "energy_meV_per_magnetic_atom": -221}, {"order": "spins opposed in half of the Mn–Mn pairs at 2.75 Å and 3/5 at 6.14 Å", "energy_meV_per_magnetic_atom": -215}, {"order": "spins opposed in half of the Mn–Mn pairs at 2.75 Å and 2/5 at 6.14 Å", "energy_meV_per_magnetic_atom": -193}, {"order": "parallel spins", "energy_meV_per_magnetic_atom": 0}]}, "ground_state": {"method": "r²SCAN", "program": "dft", "energy_above_hull_meV_per_atom": 9}, "notes_on_the_results": {"notes": ["By their coarse meshes of k-points, the list's energies can be several meV off.", "Spins are opposed in all of the Mn–Mn pairs at 2.75 Å and in none at 3.89 Å. The spins form alternating (100) layers, 1.9 Å apart.", "This is the lowest state found from 25 collinear starts. The list's distances and energies, per Mn, are from rougher runs with fewer k-points, on one structure close to the final one. With the two compared states relaxed and with the full k-points, this state lies 202 meV per Mn below parallel spins. The list leaves out further states, from −2.2 up."]}}